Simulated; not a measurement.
{"property": "XPS core-level shifts at a defect", "host": "monoclinic HfO₂", "formula": "HfO2", "space_group": "P2_1/c", "defect": "Ti on a site of Hf next to Y on a site of Hf", "symbol": "Ti_Hf–Y_Hf(-1)", "charge": -1, "series": ["Core-level shifts of Ti in monoclinic HfO₂", "Core-level shifts of Y in monoclinic HfO₂", "Core-level shifts of the host's atoms around a guest on a site of Hf next to Y on a site of Hf in monoclinic HfO₂"], "method": "Every value is calculated by DFT, and not measured, in the plane-wave PAW program VASP 6.6.1. The cell has 144 sites, on a lattice from r²SCAN in our DFT code, with one mean-value k-point, a cutoff of 410 eV and the PAW files Hf_sv_GW, O, Ti_sv and Y_sv. The start is the lowest state of this charge in an earlier search of many sites, shapes and spins, in r²SCAN and HSE06. Its relaxation is in the meta-GGA r²SCAN, as a closed shell. That state's bonds, charges and core levels are used to choose at most three atoms, within 5.5 Å of the defect. On that structure, r²SCAN, the screened hybrid HSE06 and the GGA PBEsol give each one's binding energy as the difference of two total energies (ΔSCF), without and with a whole core hole. Its electron leaves the cell, the valence electrons relax, and the atoms and the other core electrons are held. The hole has no spin, and there is no spin–orbit coupling. Such an energy holds a constant of the PAW file, so only its shift is given, from a reference in the same supercell. Our own code aligns each cell with the perfect one by its far atoms' core levels, and takes out the potential of a charged defect's images, as Kumagai and Oba's point charges (Phys. Rev. B 89, 195205) in the crystal's calculated static permittivity. Bader charges are from critic2, with the smooth valence density summed in the whole density's basins, so they can differ from all-electron ones. The warm-ups start from neutral atoms' density, which in a charged cell draws a harmless warning from VASP's mixer (BRMIX).", "definitions": "A positive shift is to a higher binding energy. It's that between two peaks of one sample, with one Fermi level, in the limit of few defects. A defect that moves the Fermi level also moves all the peaks together, which isn't counted. A charged defect's own potential is counted, with no screening by free carriers or by a nearby defect of the other sign. The initial-state part is from the Kohn–Sham core level in the ground state, and the screening part is the rest, which is negative where the electrons screen the hole better than at the reference. The final state is the one that an SCF with a closed shell reached, and there are no satellites, widths or intensities. Few atoms lie beside a dilute defect, so a shift doesn't show that its peak could be seen. A small v is a vacancy.", "lab_check": "This method missed its lab check, whose mark was a mean miss of 25%. On 36 shifts of a host's atom with one or two known bonds changed, r²SCAN's mean miss was 0.63 eV, or 56% of the measured shifts' mean size (59% in HSE06 and 52% in PBEsol). Of the 34 that were measured at 0.3 eV or more, it gave 33 the right sign and 1 almost no shift, but it gave the smaller shift of Si–H in silicon the wrong sign. All are lines of O, C, Si, Ge or As, so no metal's line was checked, and none was measured at a lone defect in a bulk crystal. They are of the same bond at a surface, at an interface or in a film, where its strain, screening and charge differ. Our shift was too large in 13 of the 14 where our defect was charged (mostly O–H), and too small in 15 of the 22 where it was neutral. On 6 shifts between two forms of a guest, mostly in heavily doped or implanted samples, r²SCAN's mean miss was 2.55 eV (89%), with every sign right. Most of that miss is from two shifts in SiO₂ between forms of opposite charge, which it made about 2.5 times too large.", "known_error": "In our tests in r²SCAN, a cell about twice as large moved 35 shifts at 16 charged defects by a mean 0.02 eV (1.5% of their mean size) and at most 0.08, and 12 shifts at 6 neutral ones by a mean 0.04 eV (6%) and at most 0.15, at a deep defect in silicon. A cutoff of 600 eV with harder PAW files for the light elements moved 20 shifts by a mean 0.01 eV (0.7%). Like atoms' core levels in the perfect cells differ by up to 0.04 eV, and mostly by under 0.01, so a shift of under 0.1 eV means little. Searching 61 defects again, with three times the random moves, found a lower state at 7 of their 183 stable charges (4%).", "lines": [{"line": "Ti 2p", "atom": "Ti1", "which": "the defect's own Ti", "neighbours_in_r²SCAN": "7 O at 1.82 to 2.47 Å", "Bader_charge_in_r²SCAN_e": 2.31, "against": "the line of Ti_Hf(0) in the same crystal", "shift_eV": {"r²SCAN": -0.27, "HSE06": -0.28, "PBEsol": -0.26}, "agreement_between_methods": "The three methods agree on the sign. They span 0.02 eV, or 7% of their mean size.", "parts_in_r²SCAN_eV": {"initial_state": -0.37, "screening": 0.1}, "alignment_and_images_included_in_r²SCAN_eV": -0.21, "reference_sites_in_r²SCAN": [{"neighbours": "7 O at 1.89 to 2.31 Å", "Bader_charge_e": 2.32}]}, {"line": "Y 3d", "atom": "Y2", "which": "the defect's own Y", "neighbours_in_r²SCAN": "7 O at 2.16 to 2.35 Å", "Bader_charge_in_r²SCAN_e": 2.23, "against": "the line of Y_Hf(-1) in the same crystal", "shift_eV": {"r²SCAN": 0.19, "HSE06": 0.2, "PBEsol": 0.18}, "agreement_between_methods": "The three methods agree on the sign. They span 0.02 eV, or 11% of their mean size.", "parts_in_r²SCAN_eV": {"initial_state": 0.21, "screening": -0.02}, "alignment_and_images_included_in_r²SCAN_eV": -0.03, "reference_sites_in_r²SCAN": [{"neighbours": "7 O at 2.16 to 2.35 Å", "Bader_charge_e": 2.23}]}, {"line": "O 1s", "atom": "O3", "which": "the O whose bonds the defect changes most, or one of several such, which is on or near a site of its own, 1.8 Å from the nearest part of the defect", "neighbours_in_r²SCAN": "1 Ti at 1.82 Å, 1 Hf at 2.15 Å and 1 Y at 2.24 Å", "Bader_charge_in_r²SCAN_e": -1.21, "against": "the line of O on the same kind of site in the perfect crystal", "shift_eV": {"r²SCAN": -0.2, "HSE06": -0.18, "PBEsol": -0.21}, "shift_from_the_mean_line_of_all_its_sites_eV": {"r²SCAN": -0.44, "HSE06": -0.44, "PBEsol": -0.45}, "agreement_between_methods": "The three methods agree on the sign. They span 0.03 eV, or 15% of their mean size.", "parts_in_r²SCAN_eV": {"initial_state": 0.1, "screening": -0.3}, "alignment_and_images_included_in_r²SCAN_eV": -0.26, "reference_sites_in_r²SCAN": [{"share": 0.5, "neighbours": "4 Hf at 2.14 to 2.25 Å", "Bader_charge_e": -1.35, "shift_from_the_mean_eV": 0.24}, {"is_this_atom's": true, "share": 0.5, "neighbours": "3 Hf at 2.04 to 2.14 Å", "Bader_charge_e": -1.29, "shift_from_the_mean_eV": -0.24}]}], "structure_in_r²SCAN": {"shape": "One Ti lies on a 7-fold site of Hf, with 7 O at 1.82 to 2.47 Å. One Y lies on a 7-fold site of Hf, with 7 O at 2.16 to 2.35 Å. Those two atoms are 3.81 Å apart.", "largest_force_eV_per_Å": 0.04, "triplet_above_the_closed_shell_at_this_structure_and_k_point_eV": 3.84, "nearest_and_most_shifted_atoms": {"columns": "atom, x, y and z (Å from the defect's middle), Bader charge (e), and initial-state shift (eV; Hf 4f, O 1s, Ti 2p and Y 3d) from its own site in the perfect crystal, or for one of the defect's own atoms from its reference", "rows": ["Ti1 1.399 -1.276 -0.227 +2.31 -0.37", "Y2 -1.399 1.276 0.227 +2.23 +0.21", "O3 0.467 0.082 0.550 -1.21 +0.10", "O4 -0.183 -2.350 -0.478 -1.24 +0.09", "O5 0.725 -0.629 -2.041 -1.26 +0.02", "O6 2.093 -2.650 1.164 -1.33 -0.15", "O7 2.984 -0.197 -1.123 -1.33 -0.17", "O8 -0.208 2.917 -0.516 -1.31 -0.58", "O9 -2.130 -0.239 -1.241 -1.37 -0.38", "O10 -0.608 1.991 2.208 -1.31 -0.44", "O11 2.554 -2.834 -1.406 -1.34 -0.27", "O12 -3.052 2.483 1.283 -1.37 -0.42", "O13 -2.577 -0.296 1.480 -1.36 -0.31", "O14 -2.602 2.408 -1.448 -1.36 -0.38", "O15 2.728 -0.156 1.527 -1.32 -0.54", "Hf16 -0.997 -1.701 -2.371 +2.65 -0.17", "Hf17 1.482 3.926 -0.203 +2.63 -0.29"]}, "references": {"Ti_Hf(0)": "One Ti lies on a 7-fold site of Hf, with 7 O at 1.89 to 2.31 Å.", "Y_Hf(-1)": "One Y lies on a 7-fold site of Hf, with 7 O at 2.16 to 2.35 Å."}, "primitive_cell_Å": ["5.1136 0.0000 -0.0068", "0.0000 5.1816 0.0000", "-0.8647 0.0000 5.2237"], "supercell_matrix": [[-1, 2, -1], [1, 2, 1], [2, -1, -1]], "nearest_image_Å": 12.4}, "run_times": ["r²SCAN relaxation in VASP, with core levels and a triplet's single point, 3 runs (144 atoms): 769 to 1,080 s each on 16 vCPUs (AMD EPYC, Intel Xeon).", "r²SCAN relaxation of the perfect cell in VASP, with core levels and Bader charges (144 atoms): 341 s on 16 vCPUs (AMD EPYC).", "r²SCAN single point in VASP, and its Bader charges in critic2, 4 runs (144 atoms): 262 to 400 s each on 16 vCPUs (AMD EPYC, Intel Xeon).", "r²SCAN single points without a core hole and with each, in VASP, from a semilocal warm-up, 4 runs (144 atoms): 468 to 2,789 s each on 16 vCPUs (AMD EPYC, Intel Xeon).", "HSE06 single point without a core hole, in VASP, from a semilocal warm-up, 4 runs (144 atoms): 1,096 to 2,131 s each on 16 vCPUs (AMD EPYC, Intel Xeon).", "HSE06 single point with a core hole, in VASP, from a semilocal warm-up, 7 runs (144 atoms): 1,254 to 13,012 s each on 16 vCPUs (AMD EPYC, Intel Xeon).", "PBEsol single points without a core hole and with each, in VASP, from a semilocal warm-up, 4 runs (144 atoms): 549 to 947 s each on 16 vCPUs (AMD EPYC).", "PBEsol single point without a core hole, in VASP, from a semilocal warm-up (144 atoms): 222 s on 16 vCPUs (AMD EPYC)."]}